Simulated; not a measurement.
{"formula": "Cs6Br5Cl", "space_group": "C2/m", "property": "Bader charges", "method": {"name": "r²SCAN+rVV10, with Bader's analysis of the density", "program": "our DFT code", "known_error": "In our tests on over 100 crystals, our DFT code's and VASP's mean charges of an element differed by 0.01 e in the median, and by about 0.3 e at most, in perchlorates, where our DFT code's match a calculation with all the electrons."}, "notes": ["A Bader charge is not an oxidation state: in a salt it's usually smaller, and in an alloy it also counts how the atoms share the space.", "Our own script averages the atoms' charges, and gives any maximum of the density on a bond between two like atoms of a non-metal or metalloid to those atoms.", "The remaining notes are on the crystal's structure and ground state.", "The gap of a halide in r²SCAN+rVV10 is typically 25 to 35% too narrow, by our tests."], "structure": {"cell": {"a": 8.786, "b": 15.216, "c": 8.783, "beta": 109.5}, "sites": [["Cs", "4i", 0.2572, 0, 0.747], ["Cs", "8j", 0.2443, 0.3372, 0.7451], ["Br", "2a", 0, 0, 0], ["Br", "4g", 0, 0.3302, 0], ["Br", "4h", 0, 0.1659, 0.5], ["Cl", "2d", 0, 0.5, 0.5]], "relaxed_in": "r²SCAN+rVV10", "starting_structure": "a calculated one from the Alexandria database"}, "values": {"mean_charges_e": {"Cs": 0.84, "Br": -0.83, "Cl": -0.86}, "mean_basin_volumes_Å3": {"Cs": 40.9, "Br": 48.3, "Cl": 41.0}}, "ground_state": {"method": "r²SCAN+rVV10", "program": "our DFT code", "energy_above_hull_meV_per_atom": 43, "magnetic_order": "none"}, "notes_on_the_results": {"notes": ["The basins leave out 5% of the cell, where the density is under 0.001 electrons per bohr³."]}, "run_times": {"this_property": ["Our DFT code, r²SCAN+rVV10 single point with Bader charges (12 atoms, 80 k-points): 15 s on 16 vCPUs (Intel Xeon)."]}}